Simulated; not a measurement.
{"formula": "BiFe(AsO4)2", "space_group": "I-4m2", "property": "relaxed structure and formation energy", "method": {"name": "r²SCAN+U (U = 2.5 eV on Fe)", "program": "dft", "known_error": "On oxides and halides with a U in our tests, it missed measured formation enthalpies by 0.03 eV per atom and volumes by 1% on average. Its competing phases and elements may have used any of our builds. Put on one zero, their energies agreed within 0.13 meV per atom in nine of ten, but about one magnetic run in fifty ended in another state."}, "notes": ["A learned potential took the relaxation's first steps, and DFT finished it. No distortion of lower symmetry was looked for, except any that an order of spins or orbitals brings, so the crystal may be unstable against one.", "The values with spin–orbit coupling rest on a further run, with no atom moved and the spins started along c. All the others leave it out. In our tests on four compounds of Pb, formation energies lay 0.12 eV per atom below measured enthalpies on average without the coupling, and 0.03 below with it.", "The hull is built from a list of measured and predicted phases of these elements, in the same method. Most of those were relaxed by a learned potential and then loosely by DFT, which in a few left the potential's cell as it was.", "The energies of the metals with a U, and of O₂, F₂ and Cl₂, each have a shift that is fitted to measured formation enthalpies.", "A label such as As1 counts that element's sites, in the structure's order.", "Our list of phases has no other structure of this formula, so none was compared.", "Its gap is called direct or indirect in the zone of the magnetic cell, which is twice as large as the crystal's primitive cell and folds its bands.", "In our tests on oxides, the gap in r²SCAN with a U missed measured ones by 0.5 eV on average, and was about as often too wide as too narrow.", "r²SCAN+U can choose the wrong magnetic order, or give one to a crystal that really has none."], "values": {"formation_energy_eV_per_atom": -1.402, "energy_above_hull_meV_per_atom": 133, "band_gap_eV": 0.84, "gap_is_direct": true, "least_direct_gap_eV": 0.84, "density_g_per_cm3": 5.93, "volume_Å3_per_atom": 12.66, "magnetic_order": "antiferromagnetic", "kind_of_order_is_decided_in_this_method": true, "net_moment_μB_per_formula_unit": 0.0, "formation_energy_with_spin_orbit_eV_per_atom": -1.353, "band_gap_with_spin_orbit_eV": 0.79, "dimensions_of_bonding": 3, "is_polar": false, "nearest_neighbours_Å": {"As–O": 1.69, "Fe–O": 2.22, "Bi–O": 2.32}, "neighbours": {"Bi": "8 O (4 at 2.32 and 4 at 2.44 Å)", "Fe": "8 O (4 at 2.22 and 4 at 2.26 Å) [distorted FeO₈ triangular dodecahedron]", "As1": "4 O at 1.70 Å [AsO₄ tetrahedron, angles 104 to 112°]", "As2": "4 O at 1.69 Å [AsO₄ tetrahedron, angles 92 to 119°]", "O1": "1 As at 1.70 Å, 1 Fe at 2.22 Å and 1 Bi at 2.44 Å", "O2": "1 As at 1.69 Å, 1 Fe at 2.26 Å and 1 Bi at 2.32 Å"}, "shortest_distances_of_other_pairs_Å": {"Bi–Fe": 3.83}, "lowest_mixture_of_other_formulas": [{"formula": "BiAsO4", "space_group": "I4_1/a", "share_of_atoms": 0.5, "formation_energy_eV_per_atom": -1.529, "structure_is_from": "the Materials Project"}, {"formula": "FeAsO4", "space_group": "Pbcn", "share_of_atoms": 0.5, "formation_energy_eV_per_atom": -1.542, "structure_is_from": "our own calculations"}], "energy_above_that_mixture_meV_per_atom": 133}, "structure": {"cell": {"a": 7.011, "c": 6.182}, "sites": [["Bi", "2a", 0, 0, 0], ["Fe", "2c", 0, 0.5, 0.25], ["As", "2b", 0, 0, 0.5], ["As", "2d", 0, 0.5, 0.75], ["O", "8i", 0.1908, 0, 0.6696], ["O", "8i", 0.3272, 0, 0.0596]], "relaxed_in": "r²SCAN+U (U = 2.5 eV on Fe)", "before_relaxation": {"source": "a calculated one from the Alexandria database", "space_group": "I-4m2", "cell": {"a": 7.125, "c": 6.244}, "sites": [["Bi", "2a", 0, 0, 0], ["Fe", "2c", 0, 0.5, 0.25], ["As", "2b", 0, 0, 0.5], ["As", "2d", 0, 0.5, 0.75], ["O", "8i", 0.1899, 0, 0.673], ["O", "8i", 0.3277, 0, 0.0561]]}}, "notes_on_the_results": {"notes": ["Through its 8 O, Bi shares edges with 4 Fe and 2 As, and corners with 4 As. Through its 8 O, Fe shares edges with 4 Bi and 2 As, and corners with 4 As. Through its 4 O, As1 shares edges with 2 Bi, and corners with 4 Fe. Through its 4 O, As2 shares edges with 2 Fe, and corners with 4 Bi.", "The formation energy is relative to rhombohedral Bi, Fe's fitted energy, black As (not its usual form) and O₂'s fitted energy.", "The FeAsO₄ in the mixture lies 3 meV per atom below a measured form, which is in space group P2_1/c (COD 1544550).", "Occupations of the d shells' natural orbitals, out of 1 for each spin, with U = 2.5 eV on Fe: Fe, majority 0.99 × 5 and minority 0.17 × 2, 0.15 × 2, 0.07.", "Spin–orbit coupling changes the gap by at most a third, and on average narrows the direct gaps by under a third of the least one, so the bands are taken not to be inverted by it."]}, "run_times": {"relaxation_and_ground_state": ["The learned potential PET-OMat, first guess at the structure, which DFT may not use (12 atoms): 7 s on 4 vCPUs (Intel Xeon).", "r²SCAN+U single point, 7 runs (spin-polarised): from 12 s (12 atoms, 4×4×4 k-mesh) to 43 s (12 atoms, 256 k-points) on 4 vCPUs, summing to 3.2 min.", "r²SCAN+U single point, 4 runs (spin-polarised): from 10 s (24 atoms, 64 k-points, light settings) to 19 s (24 atoms, 128 k-points) on 16 vCPUs (AMD EPYC), summing to 50 s.", "r²SCAN+U relaxation (12 atoms, 5×5×5 k-mesh, spin-polarised, 6 steps): 12 s on 16 vCPUs (AMD EPYC).", "r²SCAN+U single point (12 atoms, 5×5×5 k-mesh, light settings): 22 s on 4 vCPUs (Intel Xeon).", "r²SCAN+U single point with band energies, 3 runs (24 atoms, spin-polarised): from 14 s (48 k-points, bands at 11 k-points) to 50 s (128 k-points, bands at 94 k-points) on 16 vCPUs (AMD EPYC), summing to 82 s.", "r²SCAN+U+SOC single point with band energies, 2 runs (24 atoms, 48 k-points): 46 s (bands at 11 k-points) and 51 s (with a search for the band edges over many further k-points) on 16 vCPUs (AMD EPYC).", "Together these used 79 vCPU-minutes."]}}